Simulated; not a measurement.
{"step": "Ge• + HCl → Ge–Cl + H", "site": "a dangling bond on Ge, backed by two Si and one Ge", "place": "0.9 Å into the Si₀.₅Ge₀.₅ from interface 1, relaxed Si₀.₅Ge₀.₅(001) under SiO₂", "stack": "SiO₂ on relaxed Si₀.₅Ge₀.₅(001)", "series": ["a molecule that passivates one dangling bond and frees an H atom (at H106, a dangling bond on Ge, backed by two Si and one Ge) in a stack of SiO₂ on relaxed Si₀.₅Ge₀.₅(001), by the molecule", "the step X• + HCl → X–Cl + H (X is the site's own atom), at the dangling bonds in a stack of SiO₂ on relaxed Si₀.₅Ge₀.₅(001)", "X• + HCl → X–Cl + H (X is the site's own atom), at the dangling bond that H106 leaves in a stack of SiO₂ on relaxed Si₀.₇₅Ge₀.₂₅(001), and in stacks of the same bonding, by the channel's share of Ge"], "model": "The clean cell has 212 atoms and is 11.1 × 11.1 Å in the plane. It repeats 18 Å of Si₀.₅Ge₀.₅ and 12 Å of amorphous SiO₂, with no vacuum. In the plane the Si₀.₅Ge₀.₅ has r²SCAN's lattice constant (a = 5.550 Å). The alloy is ordered, but its atoms that bond to the film's anions are all Si, and those that bear H are Ge. Its band edges are those of a 16-atom cell, which in r²SCAN lay within 0.06 eV (about 10% of the gap) of the mean of six random 64-atom ones. The film is one small, fully bonded network of about 2.2 g/cm³, which stands in for the glass. The channel's atoms with one, two and three bonds to O number 5, 2 and 1 at interface 1, and 4, 3 and 2 at interface 2. The cell is one of 48 networks that were annealed by switching bonds under a model of springs, with four H atoms on chosen sorts of site. The learned potential PET-MAD relaxed the lowest, and r²SCAN chose among eight for a low energy, a clean gap, a small field in the channel and a usual density. The cell was aged until 47 anneals and pushes with PET-MAD proposed nothing that r²SCAN put 0.01 eV lower. r²SCAN then relaxed its atoms and its period. A real interface has many local structures, and this is only one.", "method": "Plane-wave PAW DFT in our DFT code, with waves that fade out about a cutoff of 510 eV and end at 561, the one k-point (¼, ¼, ¼) and 0.01 eV of Gaussian smearing. A model of springs sketched routes for this step, with its possible partners and the sides from which they meet. A learned potential followed those, and proposed 2 routes. The meta-GGA r²SCAN took a single point at each one's top, and relaxed the ends of each, with all atoms free in a fixed lattice. It ran a climbing-image nudged elastic band of five inner images on 2 of them, and the one with about the lowest top is given, with a preference for the named bonds and for low ends. The values in the screened hybrid HSE06, the double range-separated hybrid HISS, the long-range corrected hybrid LC-ωPBE, r²SCAN+rVV10 and the GGA RPBE are single points on r²SCAN's structures. The periodic images of each stage's fitted dipole are removed by this study's own model of layered dielectrics. Every functional's start, top and end were solved with a search for lower electronic states. This is one step at one site of one model, and another mechanism can be lower. The energies have no vibrations, tunnelling or temperature.", "known_errors": "Against 10 measured activation energies of H₂'s reaction with dangling bonds and of the H's loss, with zero-point terms, HSE06 was 0.35 eV off on average (16% of their size). That missed our marks, but beat predicting no change between like cases. The others' mean misses were: HISS 0.36 eV (17%), r²SCAN 0.39 eV (18%). At the Si and Ge of a channel, its barriers counted from H₂ in the gas were on average 0.33 eV too low (21%), and its energies to free an H atom 0.48 eV too high (18%). Some of the measured barriers count from H₂ dissolved in the oxide, which could move that first error by 0.1 eV (6%) either way. Those are all in Si, SiGe, SiC or SiO₂, and no other material's, passivant's or step's energy was checked. In 162 cases drawn at random, a wider search from another seed found a top over 0.1 eV lower in r²SCAN for 11, by up to 1.05 eV (65% of its barrier). In 124 cases, VASP's r²SCAN barrier on the same structures differed by 0.01 eV on average (0.9%). A site alone was relaxed once from the clean stack's structure, with no search for lower forms. ", "notes": ["In r²SCAN the H that is given off ends bonded to Ge91 and Ge102, and not as a free atom.", "In r²SCAN the program warned that an end may lie above its minimum, which would make the barrier from it too low.", "In r²SCAN the path from the start has to climb at least 0.51 eV out of a well past the top, which is more than its barrier. So no rate is given that way.", "In r²SCAN the path passes a well of at least 0.55 eV, so it is more than one step, and only one of its tops was climbed.", "In r²SCAN the path dips at least 0.55 eV under its start on that side of the top, so the barrier from that dip is higher.", "In r²SCAN the path dips at least 0.15 eV under its end on that side of the top, so the barrier from that dip is higher.", "The hybrids' values are single points on r²SCAN's path.", "In r²SCAN another route's end, with the products placed otherwise, lies 0.72 eV under this one's, so the barrier from there is that much higher.", "In HSE06, HISS, LC-ωPBE, r²SCAN, r²SCAN+rVV10 and RPBE the top has a hole in the stack's own bands, or on atoms further from the site. Its energy then may depend on this thin cell, so no barrier or reaction energy uses it."], "conventions": "The reaction energy is the end's less the start's. Each is this route's own local minimum, with the reactants or the products side by side, and their lowest form can lie well under it. Atoms keep their numbers in the clean stack, but for added ones and the site's own H, which follow those, and z runs across the layers. Each near atom is given in one periodic image, so a bond may cross the cell's edge. An IAO charge is an atom's charge in our DFT code's intrinsic atomic orbitals.", "bonds_in_r²SCAN": {"broken": ["Ge91–Ge102", "Cl213–H214"], "formed": ["Ge91–H214", "Ge102–Cl213", "Ge102–H214"]}, "reaction_energy_eV": {"HSE06": -0.26, "HISS": -0.33, "LC-ωPBE": -0.27, "r²SCAN": -0.35, "r²SCAN+rVV10": -0.32, "RPBE": -0.18}, "eV over the neutral dangling bond alone and HCl in the gas": {"start": {"HSE06": 1.02, "HISS": 0.99, "LC-ωPBE": 1.02, "r²SCAN": 0.81, "r²SCAN+rVV10": 0.52, "RPBE": 1.55}, "end": {"HSE06": 0.76, "HISS": 0.66, "LC-ωPBE": 0.75, "r²SCAN": 0.46, "r²SCAN+rVV10": 0.19, "RPBE": 1.36}}, "eV over the neutral passivated site alone and a free H atom": {"start": {"HSE06": -0.19, "HISS": -0.09, "LC-ωPBE": -0.04, "r²SCAN": -0.28, "r²SCAN+rVV10": -0.35, "RPBE": -0.18}, "end": {"HSE06": -0.45, "HISS": -0.42, "LC-ωPBE": -0.31, "r²SCAN": -0.63, "r²SCAN+rVV10": -0.67, "RPBE": -0.36}}, "reaction_energy_between_the_separated_parts_eV": {"HSE06": 1.21, "HISS": 1.08, "LC-ωPBE": 1.06, "r²SCAN": 1.09, "r²SCAN+rVV10": 0.86, "RPBE": 1.73}, "agreement_of_the_functionals": {"all_give_the_reaction_energy_one_sign": true}, "paths": {"r²SCAN": {"distance_along_it_angstrom": [0.0, 2.14, 3.6, 5.18, 6.91, 9.3, 11.84], "uncorrected_energy_eV": [0.0, -0.27, -0.55, 0.12, -0.5, 0.01, -0.35], "lengths_angstrom": {"Ge91–Ge102": [2.42, 2.45, 2.46, 2.51, 2.48, 2.89, 3.41], "Ge91–H214": [3.66, 4.23, 4.61, 3.73, 3.18, 2.53, 1.79], "Ge102–Cl213": [2.87, 3.25, 4.08, 3.31, 3.25, 2.25, 2.15], "Ge102–H214": [2.96, 2.96, 3.1, 1.7, 1.54, 1.55, 1.64], "Cl213–H214": [1.31, 1.3, 1.29, 1.8, 3.15, 2.73, 2.94]}}}, "hydrogen's_vibrations_in_r²SCAN": {"moving_atoms_with_all_others_held": ["H214"], "harmonic_modes_per_cm": {"start": [495, 722, 2371], "top": ["723i", 774, 1177], "end": [636, 666, 1354]}, "zero_point_energy_to_add_eV": {"barrier": {"H": -0.101, "D": -0.072}, "reverse_barrier": {"H": -0.044, "D": -0.031}, "reaction_energy": {"H": -0.058, "D": -0.041}}}, "electrons_in_HSE06": {"gap of Si₀.₅Ge₀.₅, eV": 0.93, "start": {"iao_charges": {"Cl213": -0.18, "H214": 0.24, "Ge102": -0.17}, "hirshfeld_spins": {"Ge102": 0.42, "Cl213": 0.07}, "localised orbitals over the valence edge of Si₀.₅Ge₀.₅": [{"eV": 0.16, "spin": "up", "filling": 1.0, "largest_shares": {"Ge102": 0.38, "Cl213": 0.07}}]}, "top": {"iao_charges": {"Cl213": -0.48, "H214": 0.09, "Ge102": -0.14}, "hirshfeld_spins": {"Cl213": 0.08, "Ge102": 0.04, "Ge91": 0.01, "Ge52": 0.01}}, "end": {"iao_charges": {"Cl213": -0.25, "H214": -0.07, "Ge102": 0.2}, "hirshfeld_spins": {"Ge91": 0.29, "Ge102": 0.18, "Si99": 0.05}, "localised orbitals over the valence edge of Si₀.₅Ge₀.₅": [{"eV": 0.61, "spin": "up", "filling": 1.0, "largest_shares": {"Ge91": 0.23, "Ge102": 0.12, "H214": 0.11, "Si99": 0.05}}]}}, "ends_in_r²SCAN": {"start": [{"atom": "Cl213", "bonds_angstrom": {"H214": 1.315}}, {"atom": "H214", "bonds_angstrom": {"Cl213": 1.315}}, {"atom": "Ge102", "bonds_angstrom": {"Si94": 2.352, "Si105": 2.374, "Ge91": 2.416}, "bond_angles_degrees": [115.5, 116.4, 128.0]}], "end": [{"atom": "Cl213", "bonds_angstrom": {"Ge102": 2.154}}, {"atom": "H214", "bonds_angstrom": {"Ge102": 1.642, "Ge91": 1.789}, "bond_angles_degrees": [168.8]}, {"atom": "Ge102", "bonds_angstrom": {"H214": 1.642, "Cl213": 2.154, "Si105": 2.363, "Si94": 2.387}, "bond_angles_degrees": [95.4, 100.4, 103.3, 105.3, 115.0, 131.2]}]}, "near_atoms_in_r²SCAN_angstrom": {"start": {"H214": [0.67, 0.54, 0.11], "Ge102": [-1.31, 1.49, -1.86], "Cl213": [0.1, -0.53, -0.4], "O158": [1.44, 1.88, 0.63], "Si105": [-1.95, 2.35, 0.25], "O155": [2.93, -0.21, 0.78], "O178": [-0.86, -2.58, 1.53], "O212": [-2.24, -2.33, -0.78], "Si133": [2.98, 1.37, 0.78], "O195": [2.39, -2.5, -0.15], "O150": [-2.52, 1.53, 1.53], "O209": [-0.74, 3.3, 0.8], "Si94": [-2.36, -0.21, -3.11], "Si113": [0.85, 3.37, 0.98], "Ge91": [0.56, 2.59, -2.91], "Si141": [-1.75, -3.33, 0.4], "Si97": [2.51, -2.37, -1.82], "Si101": [-3.46, -1.65, -1.66], "O143": [-3.17, 3.28, -0.24], "Ge89": [0.57, -3.11, -3.01], "O189": [3.88, 1.91, -0.46], "Si81": [1.94, 1.1, -4.25], "Si99": [1.32, 4.55, -1.71], "Si85": [-3.71, 1.23, -4.36], "Ge88": [-0.9, 3.85, -4.44]}, "top, those over 0.1 Å from the start": {"H214": [0.0, 0.0, 0.0], "Ge102": [-0.72, 0.84, -1.3], "Cl213": [0.12, 0.0, 1.8], "O158": [1.54, 2.14, 0.38], "Si105": [-1.81, 2.29, 0.27], "O155": [2.95, -0.1, 0.5], "O178": [-0.86, -2.68, 1.45], "Si133": [2.97, 1.47, 0.65], "O150": [-2.6, 1.72, 1.57], "Si94": [-2.22, -0.15, -2.94], "Si113": [0.88, 3.5, 0.95], "Ge91": [0.52, 2.48, -2.74], "O143": [-2.92, 3.1, -0.59], "O189": [3.99, 2.01, -0.5], "Si85": [-3.6, 1.22, -4.31], "Ge88": [-0.89, 3.76, -4.37]}, "end, those over 0.1 Å from the start": {"H214": [-0.22, 1.87, -2.0], "Ge102": [-1.21, 0.8, -1.24], "Cl213": [0.23, -0.65, -0.57], "O158": [1.32, 1.96, 0.66], "Si105": [-1.94, 2.32, 0.42], "O155": [2.81, -0.2, 0.88], "O212": [-2.36, -2.37, -0.74], "Si133": [2.82, 1.38, 0.81], "O150": [-2.58, 1.78, 1.8], "O209": [-0.8, 3.41, 0.76], "Ge91": [0.84, 2.81, -3.1], "O143": [-3.04, 3.04, -0.51], "O189": [3.76, 1.88, -0.42], "Si81": [2.03, 1.12, -4.29], "Si99": [1.4, 4.66, -1.7]}}, "other_routes_in_r²SCAN": ["Its top lies 0.44 eV over the given one's."], "run_times": ["r²SCAN relaxation in our DFT code (212 atoms): 49 s on 16 vCPUs (AMD EPYC).", "r²SCAN single point with a search for lower states in our DFT code, 2 runs (211 to 212 atoms): 142 to 337 s each on 16 vCPUs (AMD EPYC, Intel Xeon).", "sketches of the reaction's routes from a model of springs: 5 s on 2 vCPUs (AMD EPYC).", "searches for saddles and their ends with a learned potential, and not DFT (213 atoms): 102 s on one shared H100.", "r²SCAN single point in our DFT code, 2 runs (213 atoms): 70 to 90 s each on 16 vCPUs (AMD EPYC).", "r²SCAN relaxation of a reaction's end in our DFT code, 7 runs (211 to 213 atoms): 194 to 622 s each on 16 vCPUs (AMD EPYC, Intel Xeon, Intel Xeon Platinum 8488C).", "r²SCAN elastic band in our DFT code, 2 runs (213 atoms): 2,136 to 3,773 s each on 32 vCPUs (AMD EPYC 9755).", "r²SCAN single point with a search for lower states in our DFT code, 4 runs (212 to 213 atoms): 12 to 14 s each on one H100.", "r²SCAN relaxation of a reaction's end in our DFT code (212 atoms): 11 s on one H100.", "HSE06 single point with a search for lower states in our DFT code, 6 runs (211 to 213 atoms): 33 to 46 s each on one H100.", "HISS single point with a search for lower states in our DFT code, 6 runs (211 to 213 atoms): 48 to 77 s each on one H100.", "RPBE single point with a search for lower states in our DFT code, 4 runs (212 to 213 atoms): 10 to 13 s each on one H100.", "RPBE single point with a search for lower states in our DFT code, 2 runs (211 to 212 atoms): 116 to 232 s each on 16 vCPUs (Intel Xeon).", "r²SCAN+rVV10 single point with a search for lower states in our DFT code, 4 runs (212 to 213 atoms): 12 to 16 s each on one H100.", "r²SCAN+rVV10 single point with a search for lower states in our DFT code, 2 runs (211 to 212 atoms): 106 to 514 s each on 16 vCPUs (AMD EPYC, Intel Xeon).", "LC-ωPBE single point with a search for lower states in our DFT code, 6 runs (211 to 213 atoms): 67 to 97 s each on one H100.", "r²SCAN displacements of hydrogen in our DFT code, 3 runs (213 atoms): 250 to 476 s each on 16 vCPUs (AMD EPYC)."]}